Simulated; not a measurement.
{"material": "amorphous Al₅₂Hf₄₈ oxynitride with 44% N", "family": "amorphous high-κ oxides", "design": {"base": "Al", "second": "Hf", "second_percent": 48, "third": null, "third_percent": 0, "fourth": null, "fourth_percent": 0, "nitrogen": 44}, "nominal_atomic_percent": {"Al": 21.43, "Hf": 19.78, "N": 25.86, "O": 32.92}, "method": "The learned potential PET-MAD-S 1.6 cooled 6 melts of about 99 atoms (starting temperature 4100 to 4500 K) at 91 to 99 K/ps, with its pressure corrected to DFT's, to 45% of their starting temperature, and then to 300 K in a few ps. r²SCAN+rVV10 then relaxed each glass's atoms and volume at 0 K. Springs kept the hot anions from pairing. So fast a quench leaves more disorder than a real glass has, and the composition may really crystallise or unmix. VASP then calculated the cells in r²SCAN+rVV10 at one k-point, without spin. A cell counts as relaxed if no force is over 0.15 eV/Å. A learned potential proposes how the ions follow a strain or a field, and directions in which it slides are pinned. That can leave one cell's modulus a fifth too high. The moduli are Voigt's averages, an upper bound. Neighbours are counted within 1.32 times the cation's usual distance to its three nearest anions, and their means are over the cations. The mean bond length averages each kind of bond's median. The formation energy is from the elements' crystals and molecules, whose runs had their own cutoff and k-meshes, with no correction. The electrons' responses are plain r²SCAN's. The spectrum is of independent electrons on a finer mesh, with the empty bands raised by HSE06's shift. Tauc's line is fitted where α is 30,000 to 200,000 per cm, and no gap is given where it ends well below the cells' lowest transitions. The index is at 633 nm, from ε∞ in a finite field, with that spectrum's dispersion.", "check_against_measurements": {"summary": "Against measurements on dense films and bulk glasses of oxides and oxynitrides, this method's mean error, and its root-mean-square error in a change, were: density 1% low and 5% (45 cases); Young's modulus 18% low and 21% (29 cases); index 1% high and 3% (34 cases); dielectric constant κ 3% low and 37% (76 cases); Tauc gap 13% low and 23% (31 cases, and 1 with no value). Over amorphous materials of all sorts, they were 1% high and 2% for 50 bond lengths, and 1% high and 13% for 53 coordination numbers. No formation energy or thermal conductivity was compared.", "properties": {"density": {"bar": "met", "least_change_taken_as_resolved": "12%"}, "Young's modulus": {"bar": "missed, with an error in a change of 21% (23% among films), against a bar of 11% and 64% for predicting no change", "least_change_taken_as_resolved": "26%"}, "refractive index": {"bar": "missed, with an error in a change of 4.1% among films, against a bar of 3.5% and 19% for predicting no change", "least_change_taken_as_resolved": "7%"}, "dielectric constant κ": {"bar": "missed, with an error in a change of 37% (45% among films), against a bar of 15% and 90% for predicting no change", "least_change_taken_as_resolved": "57%"}, "Tauc gap": {"bar": "missed, with an error in a change of 23%, against a bar of 9% and 39% for predicting no change", "least_change_taken_as_resolved": "26%"}, "mean bond length": {"bar": "missed, with an error in a change of 2.7% among films, against a bar of 2% and 22% for predicting no change", "least_change_taken_as_resolved": "4%"}, "mean coordination number": {"bar": "missed, with an error in a change of 13% (15% among films), against a bar of 10% and 69% for predicting no change", "least_change_taken_as_resolved": "17%"}}}, "density_g_per_cm3": {"mean": 6.869, "standard_error": 0.057, "cells": 6}, "youngs_modulus_gpa": {"mean": 171.757, "standard_error": 3.113, "cells": 6}, "refractive_index": {"mean": 2.167, "standard_error": 0.011, "cells": 4}, "static_dielectric_constant": {"mean": 16.425, "standard_error": 1.21, "cells": 4}, "tauc_gap_ev": {"mean": 3.634, "standard_error": 0.078, "cells": 4}, "mean_coordination": {"mean": 5.016, "standard_error": 0.031, "cells": 6}, "mean_bond_length_angstrom": {"mean": 2.009, "standard_error": 0.003, "cells": 6}, "formation_energy_ev_per_atom": {"mean": -2.553, "standard_error": 0.007, "cells": 6}, "reuss_lower_bound_on_youngs_modulus_gpa": 161.299, "neighbours": {"Al": {"N": {"number": 1.961, "median_distance_angstrom": 1.876}, "O": {"number": 2.299, "median_distance_angstrom": 1.813}}, "Hf": {"N": {"number": 2.949, "median_distance_angstrom": 2.153}, "O": {"number": 2.889, "median_distance_angstrom": 2.13}}, "N": {"Al": {"number": 1.627, "median_distance_angstrom": 1.876}, "Hf": {"number": 2.255, "median_distance_angstrom": 2.153}}, "O": {"Al": {"number": 1.497, "median_distance_angstrom": 1.813}, "Hf": {"number": 1.733, "median_distance_angstrom": 2.13}}}, "spectrum": {"note": "Near and below the gap it includes the defect states that so fast a quench leaves.", "photon_energy_ev": [2.6, 3.1, 3.6, 4.1, 4.6, 5.1, 5.6, 6.1, 6.6], "epsilon_2": [0.0, 0.0, 0.019, 0.287, 0.98, 1.783, 2.659, 3.534, 4.058]}, "notes_on_the_results": {"remarks": ["HSE06's highest filled and lowest empty levels at Γ, which may be a defect's, lie 3.48, 3.71, 3.98, 3.61 eV apart in the cells. It puts the six levels on each side of the gap 0.85 eV further apart, on average, than r²SCAN does.", "Tauc's line is fitted to the cells' mean r²SCAN spectrum of independent electrons, raised by that much, where α is 30,000 to 200,000 cm⁻¹. α first reaches 10,000 cm⁻¹ at 3.90 eV and 100,000 cm⁻¹ at 4.70 eV.", "The cells' own indices are 2.165, 2.147, 2.156, 2.199, and those cells' mean density is 6.874 g/cm³."]}, "run_times": ["melt and quench on the learned potential PET-MAD-S 1.6 (with VASP's single points, to correct its pressure), 6 runs (97 to 102 atoms): 6,991 to 7,451 s each on 4 vCPUs (AMD EPYC).", "r²SCAN+rVV10 relaxation in VASP, 6 runs (97 to 102 atoms): 230 to 717 s each on 16 vCPUs (AMD EPYC, Intel Xeon).", "r²SCAN response to a field in VASP, 4 runs (97 to 102 atoms): 1,043 to 2,959 s each on 16 vCPUs (AMD EPYC).", "r²SCAN+rVV10 force constants in VASP, 4 runs (97 to 102 atoms): 473 to 1,341 s each on 16 vCPUs (AMD EPYC, Intel Xeon).", "r²SCAN+rVV10 elastic constants in VASP, 6 runs (97 to 102 atoms): 866 to 1,404 s each on 16 vCPUs (AMD EPYC).", "HSE06 levels in VASP, 4 runs (97 to 102 atoms): 137 to 273 s each on 16 vCPUs (AMD EPYC).", "r²SCAN optical spectrum in VASP, 4 runs (97 to 102 atoms): 543 to 870 s each on 16 vCPUs (AMD EPYC)."]}